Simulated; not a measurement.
{"film": "amorphous InGaZnO₄ of low density (4.75 g/cm³)", "defect": "one added F", "series": "Added F atoms in amorphous InGaZnO₄ of low density (4.75 g/cm³), from site to site", "method": "Plane-wave PAW DFT in our DFT code, at the one k-point (¼, ¼, ¼) and at the film's own fixed lattice. r²SCAN found the structures, with the middle of a smooth cutoff at 330 eV in the searches and then at 540 eV. HSE06, DD-PBE0 and HISS are single points at those structures, at 510 eV. DD-PBE0 has 1/ε∞ = 0.337 of exact exchange, by the film's calculated ε∞, and HISS is a double range-separated hybrid. An even number of electrons was relaxed without spin, and then tested for a lower magnetic state in r²SCAN, but not in the hybrids. \"HSE06, relaxed\" is no single point, but has each structure converged again in HSE06. At each charge DFT relaxed starting structures about the site. Where a first round of those gave a form of the wanted sort, with an even number of electrons, a learned potential proposed more. The lowest form of that sort was taken, which needn't be the lowest in the cell. Where hops were searched, it then settled, step by step, into any lower minimum that it reaches with its charge kept, either over less than 0.2 eV or, if that minimum is no hop away, by a way no higher than its lowest hop. The film wasn't annealed about it. Only the ion F⁻ was searched, between the film's atoms or in the place of an O that it pushes out. The first starts lay within about 3.5 Å of the chosen O, and were followed wherever they relaxed to. A formation energy has the Fermi level at the same method's conduction edge, counts F from ½F₂ at rest, and has Kumagai and Oba's correction for a charge's images. The edges are from a 2×2×2 mesh through Γ. Electrons that spread over more than a quarter of the atoms are the band's, and give no value. Atoms' charges and spins, lengths and harmonic wavenumbers are r²SCAN's, the last with all but the defect's own atoms held. A free energy adds the ideal gases, those atoms' modes and an O₂'s spin states, less the chosen O's three modes for each O of the film that those atoms include or replace, and no other change in the film's vibrations or edges. To see whether the glass itself had relaxed, each of r²SCAN's forms was undone and relaxed, which can miss a gain. A form one hop away wasn't, and may include one. It's the end of a hop that was recorded, and others may end lower. In, Ga and Zn count as bonded to O, F or N within 2.65, 2.35 and 2.5 Å, and to Cl within 0.35 more. Two anions are bonded within 2.1 Å, or 2.3 with Cl. A metal's count of O leaves out an added O₂. Its bond to O is broken or made if it passes that length by 0.15 Å on both sides. Coordinates are in Å from the middle of the defect's anions, or from the O that has most of a lone hole, as are a form's distances to the chosen site and to other forms. The film's change leaves out any atom that is added or taken out, with its bonds.", "film's_making": "The film is modelled by 8 cubic, periodic and stoichiometric cells of 168 atoms, with no surface and no hydrogen of their own. A learned potential cooled each from a melt, at 10 K/ps from 1,900 to 700 K, in a swollen box that it then released, which left it less dense, with wider voids. r²SCAN relaxed the cells to zero pressure, though a cube keeps a shear stress of about 1 GPa, and aged them: it put a vacancy (neutral, and +2) or a proton at each O, or a hydride beside each metal atom, relaxed, undid that and relaxed again, and kept any form that was over 0.04 eV lower with no O–O or metal–metal bond. A wider search can still find lower ones. A sputtered or ALD film isn't made so, and its structure may differ.", "known_errors": "At 30 sites of ten such defects in three compositions, r²SCAN's search was repeated with up to twice the starts and other random shakes. Of their 55 forms, 51 kept their energy within 0.05 eV. The other four differed by 0.3 to 0.5 eV (20 to 35% of r²SCAN's mean gap), two each way, so a search can miss a lower form. In cells four times as large, relaxed again in r²SCAN at the lower cutoff and with no new search, 55 formation energies moved by 0.13 eV, and 39 levels by 0.12 (root mean squares; both about 9% of that gap). Those of charged added O, of two holes and of two trapped electrons moved by up to 0.5. At the same structures, 16 r²SCAN levels differed in VASP by 0.04 eV, and 47 formation energies by 0.08 (root mean squares; 3 and 6% of that gap).", "lab_check": "No energy or level of this defect in an amorphous film was compared with a measurement, so those and their trends with composition are unchecked. In crystals, the enthalpies of making ZnF₂ and GaF₃ from their metals' oxides and F₂, with O₂ given off, were compared with measured ones, at 298 K and with r²SCAN's harmonic modes. HSE06's were 2.5% off (0.05 eV for each F; a root mean square), within our bar of 0.2 eV, r²SCAN's and DD-PBE0's 3%, and HISS's 6%. HSE06's gap of amorphous InGaZnO₄ is 21% under measured ones, and DD-PBE0's and HISS's are 8 to 9% over.", "cell": {"atoms": "In24 Ga24 Zn24 O96", "side_Å": 13.84, "film's_density_g/cm³": 4.75}, "site": "cell 6, site 102, an O that was chosen at random, apart from its cell's others", "cell's_gap_eV": {"r²SCAN": 1.45, "HSE06": 2.57, "DD-PBE0": 4.1, "HISS": 3.4, "HSE06, relaxed": 2.64}, "calculated_static_permittivity_in_the_correction": 8.0, "charges": [{"charge": "−1", "starting_structures": "45", "it_is": "a fluoride ion", "its_anions": [{"atom": "F", "its_metals_(and_how_many_O_each_has)": "Zn at 1.93 Å (3 O), In at 2.25 Å (5 O)", "Bader_charge_e": -0.77}], "from_the_chosen_site_Å": 6.69, "film's_change": {"furthest_move": "Zn by 0.35 Å"}, "atoms_within_3.5_Å_xyz": "F 0.00 0.00 0.00; Zn -0.68 0.61 -1.69; In 1.28 -1.37 -1.25; O -1.00 -1.39 -2.03; O 1.11 0.32 -2.49; In -1.60 -2.55 -0.44; O 0.52 -3.00 -0.16; O -1.39 -2.22 1.63; O 3.08 -1.19 -0.20", "its_own_atoms'_wavenumbers_cm⁻¹": [410, 247, 162], "formation_energy_eV": {"r²SCAN": -3.68, "HSE06": -3.76, "DD-PBE0": -4.45, "HISS": -4.29, "HSE06, relaxed": -3.78}, "of_which_the_images'_correction_in_r²SCAN_eV": 0.18, "to_add_for_a_free_energy_eV": {"against": "1 bar of F₂", "100 °C": 0.32, "250 °C": 0.44}}], "notes": ["At charge −1, this is the form into which it settled while its hops were searched, 0.68 eV under the first search's lowest in r²SCAN."], "note_on_the_runs": "A run of rough relaxations has up to four, with the time of all and the steps of the longest.", "run_times": ["rough r²SCAN relaxations of a search, in our DFT code, 14 runs (168 to 169 atoms): 89 to 1,456 s each on 4 vCPUs (AMD EPYC, AMD EPYC 9755, Intel Xeon).", "relaxations with a learned potential, and not DFT (169 atoms): 8 s on one shared H100.", "r²SCAN relaxation and single point, in our DFT code, 3 runs (168 to 169 atoms): 224 to 409 s each on 8 vCPUs (AMD EPYC, Intel Xeon).", "single points in HSE06, DD-PBE0, HISS, with the search for lower states, in our DFT code, 2 runs (169 atoms): 49 to 56 s each on one H100.", "HSE06 relaxation and single point, in our DFT code, 3 runs (168 to 169 atoms): 25 to 46 s each on one H100.", "r²SCAN force constants by finite differences, in our DFT code, 3 runs (168 to 169 atoms): 242 to 318 s each on 8 vCPUs (AMD EPYC, AMD EPYC 9755).", "the molecule F₂ in each method, with its modes, in our DFT code (2 atoms): 210 s on 8 vCPUs (Intel Xeon).", "rough r²SCAN relaxations of a search, in our DFT code (168 atoms): 63 s on 8 vCPUs (AMD EPYC).", "single points in HSE06, DD-PBE0, HISS, with the search for lower states, in our DFT code (168 atoms): 61 s on one H200.", "single points in r²SCAN, HSE06, DD-PBE0, HISS, with the search for lower states, in our DFT code (168 atoms): 139 s on one H200.", "single points in HSE06, with the search for lower states, in our DFT code (168 atoms): 41 s on one H200."]}